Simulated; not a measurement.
{"material": "Y₃Ge₅ on F-terminated diamond(001)", "family": "contacts to diamond", "design": {"semiconductor": "diamond", "face": "(001)", "contact": "Y3Ge5", "termination": "F"}, "name": "Y₃Ge₅ on F-terminated diamond(001)", "semiconductor": "diamond", "semiconductor_face": "(001)", "contact": "Y3Ge5", "contact_structure": "AlB₂ type with ordered vacancies", "contact_space_group": "P-62m", "spin": "none, so any magnetic order is left out", "terminating_element": "F", "segregated_element": null, "method": "Periodic cells of alternating semiconductor and contact, each with two interfaces and its own orientation of the contact, which takes the strain. The learned potential PET-MAD chose each cell's endings and arrangement. Our DFT code then relaxed all but the semiconductor's middle in r²SCAN (PAW, 480 eV). The shape in which the cell was searched couldn't hold the diamond's dimers in straight rows, so after its relaxation it was doubled, its dimers were aligned, and the potential and then r²SCAN relaxed it again, on the same k-points. A barrier joins r²SCAN's Fermi level to the bulk's HSE06 band edges through the electrostatic potential in that middle, with spin–orbit coupling in the valence edge. It and the interface energy are means of the cell's two interfaces. The interface energy is against the bulk semiconductor and the strained contact, whose strain energy is the learned potential's, at the chemical potentials given, which are in the middle of any range that is left free, and against the pure element for any added atoms. That with no reservoir has each cell at the potentials that favour it least, of those that the two crystals allow. A relaxation has settled once its forces are under 0.12 eV/Å and the next step promises under 0.03 eV, or once they are under 0.35 eV/Å and two steps have gained under 0.03 eV.", "check_against_measurements": {"summary": "This method failed its comparison with measurements on such contacts. Against published hole barriers of 38 contacts on bare or terminated diamond, it was 0.62 eV off (root mean square), and 0.31 eV too high on average. The difference between two contacts or terminations was 0.66 eV off, which ties with the 0.67 eV of predicting none. Compounds and interface energies are unchecked. That comparison came before terminated faces were made to keep their order, and a rerun of most of those cases was no better. The calculated gap is 5.30 eV, against a measured 5.47 (as quoted by Baumann and Nemanich, Journal of Applied Physics 83, 2072, 1998). So these values are this method's, and aren't known to be a real contact's.", "properties": {}}, "notes": ["with one cell, the barrier is that of the arrangement found, and another search could give a different one", "the interface energy includes the added atoms' binding, against their own gas or crystal, so it can be negative", "every interface is clean and at 0 K; the search lets the outer 3 to 4 Å of each crystal mix, which for a reactive metal can take up most or all of the contact, as that may be only 11 Å thick", "the search is short and can miss the lowest arrangement, and the barriers have no image lowering or band bending", "the k-mesh is shifted to leave out the zone's centre, so states at a band's very edge aren't sampled; a negative barrier means that the Fermi level lies in the band, and its size is rough", "VASP supplied the band edges' small steps from the k-mesh to the true extrema, and the spin–orbit shift", "each face has one terminating atom for each of its outer atoms, and the search favoured arrangements that keep that layer on it under the contact"], "electron_barrier_eV": 0.4, "hole_barrier_eV": 4.89, "hse06_band_gap_eV": 5.3, "interface_energy_J_per_m2": -3.19, "interface_energy_with_no_reservoir_J_per_m2": -2.97, "values_are": "means over the cells", "cells_without_a_result": 0, "barrier_standard_error_eV": 0.23, "barrier_standard_error_is": "from the 0.23 eV by which such a contact's cells usually scatter", "chemical_potentials_against_the_elements_eV": {"C": 0.0, "Y": -1.02, "Ge": -0.61}, "cells": [{"contact_face": "(10-11)", "contact_strains_percent": [3.2, -2.3], "area_angstrom2": 101.4, "formula": "C320F32Ge32Y22", "electron_barrier_eV": 0.4, "hole_barrier_eV": 4.89, "interface_energy_J_per_m2": -3.19, "k_mesh": [4, 2, 1], "largest_force_eV_per_angstrom": 0.18, "relaxation_settled": true, "thickest_mixed_layer_angstrom": 0.0, "contact_atoms": 54, "contact_atoms_over_3.6_angstrom_from_the_semiconductors": 54, "structure_from_the_learned_potential": {"lattice_angstrom": [[-5.035, 5.035, 0.0], [-5.035, -15.106, 0.0], [1.669, 2.9, 34.293]], "species": ["Ge", "Ge", "Y", "Ge", "Ge", "Y", "Ge", "Y", "F", "F", "F", "F", "F", "F", "F", "F", "C", "C", "C", "C", "C", "C", "C", "C", "C", "C", "C", "C", "C", "C", "C", "C", "C", "C", "C", "C", "C", "C", "C", "C", "C", "C", "C", "C", "C", "C", "C", "C", "C", "C", "C", "C", "C", "C", "C", "C", "C", "C", "C", "C", "C", "C", "C", "C", "C", "C", "C", "C", "C", "C", "C", "C", "C", "C", "C", "C", "C", "C", "C", "C", "C", "C", "C", "C", "C", "C", "C", "C", "C", "C", "C", "C", "C", "C", "C", "C", "C", "C", "C", "C", "C", "C", "C", "C", "C", "C", "C", "C", "C", "C", "C", "C", "C", "C", "C", "C", "C", "C", "C", "C", "C", "C", "C", "C", "C", "C", "C", "C", "C", "C", "C", "C", "C", "C", "C", "C", "C", "C", "C", "C", "C", "C", "C", "C", "C", "C", "C", "C", "C", "C", "C", "C", "C", "C", "C", "C", "C", "C", "C", "C", "C", "C", "C", "C", "C", "C", "C", "C", "C", "C", "C", "C", "C", "C", "C", "C", "F", "F", "F", "F", "F", "F", "F", "F", "Y", "Ge", "Y", "Ge", "Ge", "Y", "Ge", "Ge", "Y", "Ge", "Y", "Ge", "Ge", "Y", "Ge", "Ge", "Y", "Ge", "Y", "Ge", "Ge", "Y", "Ge", "Ge", "Y", "Ge", "Y", "F", "F", "F", "F", "F", "F", "F", "F", "C", "C", "C", "C", "C", "C", "C", "C", "C", "C", "C", "C", "C", "C", "C", "C", "C", "C", "C", "C", "C", "C", "C", "C", "C", "C", "C", "C", "C", "C", "C", "C", "C", "C", "C", "C", "C", "C", "C", "C", "C", "C", "C", "C", "C", "C", "C", "C", "C", "C", "C", "C", "C", "C", "C", "C", "C", "C", "C", "C", "C", "C", "C", "C", "C", "C", "C", "C", "C", "C", "C", "C", "C", "C", "C", "C", "C", "C", "C", "C", "C", "C", "C", "C", "C", "C", "C", "C", "C", "C", "C", "C", "C", "C", "C", "C", "C", "C", "C", "C", "C", "C", "C", "C", "C", "C", "C", "C", "C", "C", "C", "C", "C", "C", "C", "C", "C", "C", "C", "C", "C", "C", "C", "C", "C", "C", "C", "C", "C", "C", "C", "C", "C", "C", "C", "C", "C", "C", "C", "C", "C", "C", "C", "C", "C", "C", "C", "C", "C", "C", "C", "C", "C", "C", "C", "C", "C", "C", "C", "C", "F", "F", "F", "F", "F", "F", "F", "F", "Y", "Ge", "Y", "Ge", "Ge", "Y", "Ge", "Ge", "Y", "Ge", "Y", "Ge", "Ge", "Y", "Ge", "Ge", "Y", "Ge", "Y"], "cartesian_positions_angstrom": [[-4.764, -0.625, -14.041], [-1.358, -3.502, -13.816], [-2.589, -6.176, -13.39], [-2.772, 0.084, -12.583], [-0.727, -1.401, -12.527], [-3.657, -2.7, -12.123], [-2.398, 2.36, -11.936], [-4.928, 1.322, -11.052], [-3.769, -2.514, -9.234], [-6.282, 0.018, -9.22], [-3.782, 0.025, -9.224], [-6.28, -2.528, -9.215], [-1.263, -0.025, -9.201], [-1.252, -2.534, -9.228], [-3.763, -5.042, -9.192], [-3.794, 2.527, -9.196], [-6.29, -2.966, -7.919], [-1.256, 0.454, -7.922], [-3.773, -2.976, -7.917], [-3.774, -4.586, -7.914], [-6.293, 0.454, -7.894], [-1.255, -2.974, -7.897], [-3.772, 0.455, -7.89], [-3.774, 2.067, -7.882], [-5.03, -2.595, -7.135], [-2.52, -4.964, -7.127], [-7.554, -2.598, -7.135], [-2.519, -2.586, -7.137], [-2.51, 0.075, -7.128], [-5.032, 0.068, -7.124], [-5.03, -4.96, -7.124], [-5.033, 2.449, -7.12], [-2.517, -1.257, -6.311], [-5.032, -3.775, -6.138], [-5.035, -1.265, -6.31], [-2.518, -6.3, -6.313], [-2.517, -3.775, -6.145], [-5.036, 3.78, -6.308], [-2.514, 1.256, -6.135], [-5.033, 1.26, -6.135], [-3.775, -3.776, -5.289], [-1.259, -1.254, -5.385], [-6.295, -1.261, -5.387], [-3.774, 1.258, -5.282], [-3.777, -6.295, -5.39], [-3.776, -1.26, -5.388], [-6.294, -3.774, -5.283], [-1.259, -3.777, -5.286], [-3.776, -0.01, -4.445], [-1.258, -0.005, -4.441], [-6.293, -2.509, -4.441], [-3.776, -2.511, -4.449], [-3.776, -5.044, -4.45], [-6.296, -0.008, -4.443], [-3.776, 2.526, -4.447], [-1.259, -2.509, -4.444], [-2.518, -5.036, -3.561], [-2.518, -2.518, -3.561], [-2.518, 0.0, -3.561], [-5.036, -2.518, -3.561], [-5.036, 0.0, -3.561], [-5.036, 2.518, -3.561], [-2.518, -7.553, -3.561], [-5.036, -5.036, -3.561], [-2.518, -3.777, -2.67], [-2.518, -1.259, -2.67], [-2.518, 1.259, -2.67], [-5.036, -1.259, -2.67], [-5.036, 1.259, -2.67], [-5.036, 3.777, -2.67], [-2.518, -6.294, -2.67], [-5.036, -3.777, -2.67], [-6.294, -1.259, -1.78], [-6.294, 1.259, -1.78], [-1.259, -1.259, -1.78], [-3.777, -3.777, -1.78], [-3.777, -1.259, -1.78], [-3.777, 1.259, -1.78], [-6.294, -3.777, -1.78], [-1.259, 1.259, -1.78], [-6.294, 0.0, -0.89], [-1.259, -2.518, -0.89], [-1.259, 0.0, -0.89], [-3.777, -2.518, -0.89], [-3.777, 0.0, -0.89], [-3.777, 2.518, -0.89], [-6.294, -2.518, -0.89], [-3.777, -5.036, -0.89], [-5.036, -2.518, 0.0], [-5.036, 0.0, 0.0], [-5.036, 2.518, 0.0], [-2.518, -5.036, 0.0], [-2.518, -2.518, 0.0], [-2.518, 0.0, 0.0], [-5.036, -5.036, 0.0], [-2.518, -7.553, 0.0], [-5.036, -1.259, 0.89], [-5.036, 1.259, 0.89], [-5.036, 3.777, 0.89], [-2.518, -3.777, 0.89], [-2.518, -1.259, 0.89], [-2.518, 1.259, 0.89], [-5.036, -3.777, 0.89], [-2.518, -6.294, 0.89], [-3.777, -3.777, 1.78], [-3.777, -1.259, 1.78], [-3.777, 1.259, 1.78], [-6.294, -1.259, 1.78], [-6.294, 1.259, 1.78], [-1.259, -1.259, 1.78], [-1.259, 1.259, 1.78], [-6.294, -3.777, 1.78], [-3.777, -2.518, 2.67], [-3.777, 0.0, 2.67], [-3.777, 2.518, 2.67], [-6.294, 0.0, 2.67], [-1.259, -2.518, 2.67], [-1.259, 0.0, 2.67], [-3.777, -5.036, 2.67], [-6.294, -2.518, 2.67], [-2.518, -5.036, 3.561], [-2.518, -2.518, 3.561], [-2.518, 0.0, 3.561], [-5.036, -2.518, 3.561], [-5.036, 0.0, 3.561], [-5.036, 2.518, 3.561], [-2.518, -7.553, 3.561], [-5.036, -5.036, 3.561], [-5.038, -1.27, 4.45], [-5.038, 3.766, 4.451], [-2.522, -6.305, 4.451], [-2.52, -3.766, 4.449], [-5.038, 1.27, 4.448], [-2.522, 1.271, 4.451], [-2.518, -1.27, 4.454], [-5.038, -3.765, 4.453], [-3.781, 1.27, 5.334], [-3.779, -1.27, 5.335], [-6.297, -1.269, 5.338], [-1.259, -1.269, 5.34], [-3.777, -3.767, 5.335], [-3.781, -6.304, 5.335], [-6.297, -3.768, 5.34], [-1.261, -3.764, 5.334], [-3.779, 2.519, 6.279], [-1.262, 0.0, 6.178], [-6.297, 0.002, 6.172], [-3.778, -2.519, 6.28], [-3.78, 0.001, 6.172], [-6.298, -2.518, 6.277], [-3.783, -5.034, 6.174], [-1.264, -2.518, 6.275], [-5.041, 2.519, 7.2], [-2.521, 0.0, 7.035], [-0.004, -0.001, 7.036], [-2.517, -2.518, 7.203], [-5.037, -0.0, 7.029], [-2.519, 2.522, 7.208], [-5.038, -2.517, 7.204], [-2.527, -5.037, 7.027], [-5.038, 1.188, 8.014], [-5.04, 3.847, 8.026], [-2.519, -1.184, 8.021], [-5.034, -1.179, 8.013], [-2.523, -3.855, 8.015], [-2.523, -6.217, 8.014], [-2.521, 1.187, 8.023], [-5.036, -3.85, 8.028], [-1.262, -4.234, 8.777], [-1.26, -0.804, 8.799], [-6.299, -4.23, 8.793], [-3.782, 0.8, 8.784], [-6.296, -0.812, 8.79], [-3.776, -5.847, 8.809], [-3.777, -0.814, 8.812], [-3.776, -4.231, 8.819], [-6.31, -1.291, 10.059], [-3.773, -1.274, 10.092], [-1.254, -1.246, 10.124], [-1.27, -3.721, 10.073], [-3.775, 1.285, 10.101], [-6.307, -3.804, 10.124], [-3.777, -3.787, 10.114], [-1.265, 1.237, 10.132], [-5.068, 2.393, 11.902], [-6.129, -0.128, 12.81], [-3.595, -6.429, 13.002], [-2.369, -1.819, 13.397], [-3.857, 0.235, 13.48], [-5.159, -2.468, 14.278], [-5.304, 3.843, 14.686], [-3.124, 2.224, 14.924], [-6.259, 1.099, 15.484], [-3.07, -6.23, 15.878], [-2.802, -0.48, 16.37], [-3.927, -3.54, 16.816], [-5.65, -1.467, 16.983], [-4.253, 3.377, 17.586], [-1.924, -2.771, 18.204], [-4.87, 0.536, 18.366], [-2.915, -5.624, 18.809], [-2.2, -0.319, 19.295], [-4.493, -2.169, 19.705], [-7.285, -8.209, -14.052], [-3.863, -11.066, -13.792], [-5.109, -13.729, -13.397], [-5.309, -7.466, -12.588], [-3.259, -8.953, -12.52], [-6.172, -10.252, -12.123], [-4.919, -5.196, -11.933], [-7.44, -6.209, -11.004], [-6.283, -10.036, -9.245], [-8.82, -7.543, -9.244], [-6.292, -7.54, -9.229], [-8.816, -10.079, -9.214], [-3.769, -7.554, -9.228], [-3.772, -10.111, -9.203], [-6.287, -12.541, -9.178], [-6.291, -5.042, -9.196], [-8.815, -9.624, -7.925], [-3.773, -7.995, -7.939], [-6.294, -9.612, -7.92], [-6.294, -13.044, -7.909], [-8.816, -8.007, -7.919], [-3.769, -9.613, -7.892], [-6.3, -8.003, -7.907], [-6.297, -4.573, -7.882], [-7.555, -9.997, -7.138], [-5.036, -12.665, -7.129], [-10.073, -9.994, -7.131], [-5.033, -9.997, -7.135], [-5.034, -7.628, -7.142], [-7.559, -7.625, -7.137], [-7.547, -12.666, -7.117], [-7.55, -4.964, -7.117], [-5.036, -8.807, -6.146], [-7.552, -11.331, -6.31], [-7.555, -8.813, -6.147], [-5.03, -13.849, -6.144], [-5.035, -11.33, -6.312], [-7.554, -3.772, -6.136], [-5.035, -6.299, -6.313], [-7.554, -6.298, -6.307], [-6.293, -11.332, -5.387], [-3.776, -8.811, -5.289], [-8.814, -8.813, -5.287], [-6.292, -6.296, -5.388], [-6.289, -13.85, -5.287], [-6.295, -8.81, -5.292], [-8.811, -11.328, -5.387], [-3.778, -11.33, -5.387], [-6.296, -7.546, -4.443], [-3.779, -7.545, -4.449], [-8.812, -10.079, -4.448], [-6.294, -10.077, -4.446], [-6.294, -12.584, -4.444], [-8.811, -7.546, -4.448], [-6.293, -5.044, -4.444], [-3.777, -10.078, -4.449], [-5.035, -12.589, -3.561], [-5.035, -10.071, -3.561], [-5.035, -7.553, -3.561], [-7.553, -10.071, -3.561], [-7.553, -7.553, -3.561], [-7.553, -5.036, -3.561], [-5.035, -15.106, -3.561], [-7.553, -12.589, -3.561], [-5.035, -11.33, -2.67], [-5.035, -8.812, -2.67], [-5.035, -6.294, -2.67], [-7.553, -8.812, -2.67], [-7.553, -6.294, -2.67], [-7.553, -3.777, -2.67], [-5.035, -13.848, -2.67], [-7.553, -11.33, -2.67], [-8.812, -8.812, -1.78], [-8.812, -6.294, -1.78], [-3.777, -8.812, -1.78], [-6.294, -11.33, -1.78], [-6.294, -8.812, -1.78], [-6.294, -6.294, -1.78], [-8.812, -11.33, -1.78], [-3.777, -6.294, -1.78], [-8.812, -7.553, -0.89], [-3.777, -10.071, -0.89], [-3.777, -7.553, -0.89], [-6.294, -10.071, -0.89], [-6.294, -7.553, -0.89], [-6.294, -5.036, -0.89], [-8.812, -10.071, -0.89], [-6.294, -12.589, -0.89], [-7.553, -10.071, 0.0], [-7.553, -7.553, 0.0], [-7.553, -5.036, 0.0], [-5.035, -12.589, 0.0], [-5.035, -10.071, 0.0], [-5.035, -7.553, 0.0], [-7.553, -12.589, 0.0], [-5.035, -15.106, 0.0], [-7.553, -8.812, 0.89], [-7.553, -6.294, 0.89], [-7.553, -3.777, 0.89], [-5.035, -11.33, 0.89], [-5.035, -8.812, 0.89], [-5.035, -6.294, 0.89], [-7.553, -11.33, 0.89], [-5.035, -13.848, 0.89], [-6.294, -11.33, 1.78], [-6.294, -8.812, 1.78], [-6.294, -6.294, 1.78], [-8.812, -8.812, 1.78], [-8.812, -6.294, 1.78], [-3.777, -8.812, 1.78], [-3.777, -6.294, 1.78], [-8.812, -11.33, 1.78], [-6.294, -10.071, 2.67], [-6.294, -7.553, 2.67], [-6.294, -5.036, 2.67], [-8.812, -7.553, 2.67], [-3.777, -10.071, 2.67], [-3.777, -7.553, 2.67], [-6.294, -12.589, 2.67], [-8.812, -10.071, 2.67], [-5.035, -12.589, 3.561], [-5.035, -10.071, 3.561], [-5.035, -7.553, 3.561], [-7.553, -10.071, 3.561], [-7.553, -7.553, 3.561], [-7.553, -5.036, 3.561], [-5.035, -15.106, 3.561], [-7.553, -12.589, 3.561], [-7.557, -8.801, 4.451], [-7.555, -3.766, 4.45], [-5.04, -13.838, 4.451], [-5.036, -11.34, 4.45], [-7.555, -6.305, 4.449], [-5.037, -6.306, 4.449], [-5.036, -8.801, 4.446], [-7.557, -11.342, 4.45], [-6.295, -6.303, 5.337], [-6.294, -8.798, 5.335], [-8.816, -8.801, 5.335], [-3.78, -8.8, 5.333], [-6.297, -11.342, 5.338], [-6.298, -13.838, 5.338], [-8.815, -11.338, 5.335], [-3.777, -11.343, 5.335], [-6.294, -5.036, 6.177], [-3.783, -7.552, 6.279], [-8.816, -7.555, 6.281], [-6.299, -10.07, 6.173], [-6.298, -7.551, 6.276], [-8.818, -10.07, 6.176], [-6.298, -12.59, 6.279], [-3.78, -10.07, 6.171], [-7.555, -5.037, 7.027], [-5.041, -7.556, 7.206], [-2.521, -7.553, 7.201], [-5.04, -10.067, 7.028], [-7.554, -7.557, 7.202], [-5.035, -5.037, 7.039], [-7.559, -10.067, 7.03], [-5.041, -12.588, 7.206], [-7.557, -6.223, 8.014], [-7.558, -3.848, 8.014], [-5.045, -8.887, 8.018], [-7.556, -8.892, 8.016], [-5.045, -11.249, 8.016], [-5.036, -13.924, 8.022], [-5.035, -6.224, 8.028], [-7.555, -11.249, 8.023], [-3.782, -10.868, 8.776], [-3.781, -9.261, 8.778], [-8.815, -10.872, 8.796], [-6.298, -5.841, 8.79], [-8.813, -9.259, 8.806], [-6.297, -14.301, 8.808], [-6.299, -9.264, 8.809], [-6.298, -10.872, 8.813], [-8.81, -8.788, 10.087], [-6.29, -8.788, 10.087], [-3.762, -8.832, 10.111], [-3.785, -11.305, 10.103], [-6.3, -6.274, 10.122], [-8.803, -11.34, 10.117], [-6.29, -11.346, 10.098], [-3.769, -6.305, 10.128], [-7.616, -5.144, 11.943], [-8.661, -7.677, 12.824], [-6.113, -14.004, 12.988], [-4.893, -9.328, 13.43], [-6.386, -7.301, 13.483], [-7.677, -10.02, 14.272], [-7.825, -3.689, 14.715], [-5.645, -5.324, 14.939], [-8.781, -6.448, 15.487], [-5.576, -13.8, 15.87], [-5.323, -8.025, 16.379], [-6.449, -11.107, 16.803], [-8.166, -9.02, 16.976], [-6.771, -4.176, 17.597], [-4.446, -10.331, 18.199], [-7.391, -7.017, 18.367], [-5.436, -13.178, 18.803], [-4.694, -7.889, 19.296], [-7.01, -9.723, 19.698]]}, "structure_relaxed_in_r2scan": {"lattice_angstrom": [[-5.035, 5.035, 0.0], [-5.035, -15.106, 0.0], [1.703, 3.046, 35.358]], "species": ["Ge", "Ge", "Y", "Ge", "Ge", "Y", "Ge", "Y", "F", "F", "F", "F", "F", "F", "F", "F", "C", "C", "C", "C", "C", "C", "C", "C", "C", "C", "C", "C", "C", "C", "C", "C", "C", "C", "C", "C", "C", "C", "C", "C", "C", "C", "C", "C", "C", "C", "C", "C", "C", "C", "C", "C", "C", "C", "C", "C", "C", "C", "C", "C", "C", "C", "C", "C", "C", "C", "C", "C", "C", "C", "C", "C", "C", "C", "C", "C", "C", "C", "C", "C", "C", "C", "C", "C", "C", "C", "C", "C", "C", "C", "C", "C", "C", "C", "C", "C", "C", "C", "C", "C", "C", "C", "C", "C", "C", "C", "C", "C", "C", "C", "C", "C", "C", "C", "C", "C", "C", "C", "C", "C", "C", "C", "C", "C", "C", "C", "C", "C", "C", "C", "C", "C", "C", "C", "C", "C", "C", "C", "C", "C", "C", "C", "C", "C", "C", "C", "C", "C", "C", "C", "C", "C", "C", "C", "C", "C", "C", "C", "C", "C", "C", "C", "C", "C", "C", "C", "C", "C", "C", "C", "C", "C", "C", "C", "C", "C", "F", "F", "F", "F", "F", "F", "F", "F", "Y", "Ge", "Y", "Ge", "Ge", "Y", "Ge", "Ge", "Y", "Ge", "Y", "Ge", "Ge", "Y", "Ge", "Ge", "Y", "Ge", "Y", "Ge", "Ge", "Y", "Ge", "Ge", "Y", "Ge", "Y", "F", "F", "F", "F", "F", "F", "F", "F", "C", "C", "C", "C", "C", "C", "C", "C", "C", "C", "C", "C", "C", "C", "C", "C", "C", "C", "C", "C", "C", "C", "C", "C", "C", "C", "C", "C", "C", "C", "C", "C", "C", "C", "C", "C", "C", "C", "C", "C", "C", "C", "C", "C", "C", "C", "C", "C", "C", "C", "C", "C", "C", "C", "C", "C", "C", "C", "C", "C", "C", "C", "C", "C", "C", "C", "C", "C", "C", "C", "C", "C", "C", "C", "C", "C", "C", "C", "C", "C", "C", "C", "C", "C", "C", "C", "C", "C", "C", "C", "C", "C", "C", "C", "C", "C", "C", "C", "C", "C", "C", "C", "C", "C", "C", "C", "C", "C", "C", "C", "C", "C", "C", "C", "C", "C", "C", "C", "C", "C", "C", "C", "C", "C", "C", "C", "C", "C", "C", "C", "C", "C", "C", "C", "C", "C", "C", "C", "C", "C", "C", "C", "C", "C", "C", "C", "C", "C", "C", "C", "C", "C", "C", "C", "C", "C", "C", "C", "C", "C", "F", "F", "F", "F", "F", "F", "F", "F", "Y", "Ge", "Y", "Ge", "Ge", "Y", "Ge", "Ge", "Y", "Ge", "Y", "Ge", "Ge", "Y", "Ge", "Ge", "Y", "Ge", "Y"], "cartesian_positions_angstrom": [[-4.762, -0.468, -14.492], [-1.337, -3.528, -14.388], [-2.603, -6.21, -13.962], [-2.661, 0.01, -12.966], [-0.645, -1.444, -12.95], [-3.714, -2.736, -12.866], [-2.372, 2.302, -12.23], [-4.979, 1.145, -11.772], [-3.774, -2.506, -9.208], [-6.283, 0.01, -9.223], [-3.783, 0.009, -9.214], [-6.295, -2.513, -9.204], [-1.258, -0.009, -9.199], [-1.25, -2.529, -9.222], [-3.772, -5.043, -9.197], [-3.789, 2.523, -9.206], [-6.296, -2.969, -7.932], [-1.258, 0.452, -7.933], [-3.778, -2.969, -7.93], [-3.778, -4.584, -7.93], [-6.293, 0.457, -7.923], [-1.257, -2.972, -7.928], [-3.776, 0.458, -7.923], [-3.776, 2.068, -7.926], [-5.036, -2.598, -7.131], [-2.517, -4.956, -7.132], [-7.554, -2.597, -7.132], [-2.518, -2.595, -7.134], [-2.517, 0.079, -7.132], [-5.035, 0.078, -7.13], [-5.039, -4.957, -7.129], [-5.034, 2.438, -7.129], [-2.517, -1.258, -6.319], [-5.036, -3.777, -6.145], [-5.036, -1.261, -6.318], [-2.517, -6.294, -6.319], [-2.516, -3.775, -6.146], [-5.034, 3.776, -6.318], [-2.518, 1.26, -6.145], [-5.036, 1.261, -6.143], [-3.777, -3.776, -5.294], [-1.258, -1.257, -5.392], [-6.294, -1.259, -5.391], [-3.776, 1.258, -5.293], [-3.777, -6.294, -5.392], [-3.777, -1.259, -5.393], [-6.295, -3.777, -5.294], [-1.259, -3.776, -5.293], [-3.776, -0.009, -4.45], [-1.259, -0.008, -4.45], [-6.295, -2.51, -4.45], [-3.776, -2.509, -4.451], [-3.776, -5.044, -4.451], [-6.294, -0.008, -4.45], [-3.777, 2.526, -4.451], [-1.259, -2.508, -4.45], [-2.518, -5.036, -3.561], [-2.518, -2.518, -3.561], [-2.518, 0.0, -3.561], [-5.036, -2.518, -3.561], [-5.036, 0.0, -3.561], [-5.036, 2.518, -3.561], [-2.518, -7.553, -3.561], [-5.036, -5.036, -3.561], [-2.518, -3.777, -2.67], [-2.518, -1.259, -2.67], [-2.518, 1.259, -2.67], [-5.036, -1.259, -2.67], [-5.036, 1.259, -2.67], [-5.036, 3.777, -2.67], [-2.518, -6.294, -2.67], [-5.036, -3.777, -2.67], [-6.294, -1.259, -1.78], [-6.294, 1.259, -1.78], [-1.259, -1.259, -1.78], [-3.777, -3.777, -1.78], [-3.777, -1.259, -1.78], [-3.777, 1.259, -1.78], [-6.294, -3.777, -1.78], [-1.259, 1.259, -1.78], [-6.294, 0.0, -0.89], [-1.259, -2.518, -0.89], [-1.259, 0.0, -0.89], [-3.777, -2.518, -0.89], [-3.777, 0.0, -0.89], [-3.777, 2.518, -0.89], [-6.294, -2.518, -0.89], [-3.777, -5.036, -0.89], [-5.036, -2.518, 0.0], [-5.036, 0.0, 0.0], [-5.036, 2.518, 0.0], [-2.518, -5.036, 0.0], [-2.518, -2.518, 0.0], [-2.518, 0.0, 0.0], [-5.036, -5.036, 0.0], [-2.518, -7.553, 0.0], [-5.036, -1.259, 0.89], [-5.036, 1.259, 0.89], [-5.036, 3.777, 0.89], [-2.518, -3.777, 0.89], [-2.518, -1.259, 0.89], [-2.518, 1.259, 0.89], [-5.036, -3.777, 0.89], [-2.518, -6.294, 0.89], [-3.777, -3.777, 1.78], [-3.777, -1.259, 1.78], [-3.777, 1.259, 1.78], [-6.294, -1.259, 1.78], [-6.294, 1.259, 1.78], [-1.259, -1.259, 1.78], [-1.259, 1.259, 1.78], [-6.294, -3.777, 1.78], [-3.777, -2.518, 2.67], [-3.777, 0.0, 2.67], [-3.777, 2.518, 2.67], [-6.294, 0.0, 2.67], [-1.259, -2.518, 2.67], [-1.259, 0.0, 2.67], [-3.777, -5.036, 2.67], [-6.294, -2.518, 2.67], [-2.518, -5.036, 3.561], [-2.518, -2.518, 3.561], [-2.518, 0.0, 3.561], [-5.036, -2.518, 3.561], [-5.036, 0.0, 3.561], [-5.036, 2.518, 3.561], [-2.518, -7.553, 3.561], [-5.036, -5.036, 3.561], [-5.036, -1.272, 4.452], [-5.035, 3.764, 4.45], [-2.519, -6.308, 4.451], [-2.517, -3.764, 4.451], [-5.035, 1.272, 4.451], [-2.518, 1.272, 4.45], [-2.518, -1.272, 4.451], [-5.034, -3.764, 4.451], [-3.775, 1.271, 5.342], [-3.776, -1.272, 5.341], [-6.295, -1.272, 5.341], [-1.258, -1.271, 5.34], [-3.776, -3.764, 5.341], [-3.778, -6.305, 5.34], [-6.294, -3.764, 5.341], [-1.258, -3.763, 5.342], [-3.776, 2.518, 6.286], [-1.258, -0.0, 6.181], [-6.295, 0.0, 6.18], [-3.776, -2.518, 6.284], [-3.775, -0.001, 6.181], [-6.295, -2.518, 6.285], [-3.778, -5.034, 6.181], [-1.259, -2.516, 6.285], [-5.035, 2.518, 7.211], [-2.517, -0.001, 7.036], [0.0, 0.0, 7.036], [-2.517, -2.517, 7.211], [-5.032, -0.0, 7.034], [-2.518, 2.517, 7.214], [-5.036, -2.516, 7.21], [-2.519, -5.034, 7.034], [-5.035, 1.18, 8.02], [-5.034, 3.855, 8.024], [-2.517, -1.179, 8.023], [-5.036, -1.178, 8.018], [-2.518, -3.857, 8.018], [-2.519, -6.213, 8.018], [-2.516, 1.178, 8.026], [-5.037, -3.856, 8.025], [-1.257, -4.226, 8.816], [-1.256, -0.805, 8.824], [-6.298, -4.238, 8.819], [-3.779, 0.806, 8.82], [-6.295, -0.809, 8.818], [-3.777, -5.841, 8.826], [-3.779, -0.808, 8.826], [-3.776, -4.23, 8.828], [-6.297, -1.281, 10.079], [-3.775, -1.262, 10.092], [-1.253, -1.255, 10.109], [-1.257, -3.752, 10.085], [-3.774, 1.275, 10.105], [-6.31, -3.803, 10.124], [-3.781, -3.775, 10.096], [-1.255, 1.265, 10.1], [-4.807, 2.466, 12.622], [-6.097, -0.106, 13.131], [-3.654, -5.988, 13.945], [-2.459, -2.969, 13.387], [-3.747, 0.106, 13.954], [-5.196, -2.466, 14.764], [-5.706, 3.819, 14.974], [-3.541, 2.303, 15.402], [-6.236, 1.085, 16.023], [-2.664, -6.501, 16.558], [-2.788, -0.347, 16.88], [-3.94, -3.596, 17.261], [-5.456, -1.427, 17.562], [-4.295, 3.461, 18.127], [-1.944, -2.732, 18.68], [-4.767, 0.599, 18.978], [-2.862, -5.554, 19.372], [-2.131, -0.376, 19.729], [-4.419, -2.111, 20.295], [-7.282, -8.022, -14.499], [-3.856, -11.085, -14.405], [-5.124, -13.76, -13.969], [-5.178, -7.548, -12.95], [-3.162, -8.996, -12.952], [-6.224, -10.286, -12.874], [-4.894, -5.257, -12.225], [-7.51, -6.416, -11.796], [-6.293, -10.068, -9.216], [-8.809, -7.552, -9.221], [-6.298, -7.548, -9.215], [-8.813, -10.077, -9.209], [-3.778, -7.552, -9.207], [-3.777, -10.086, -9.212], [-6.292, -12.568, -9.198], [-6.298, -5.047, -9.205], [-8.813, -9.622, -7.936], [-3.776, -8.004, -7.938], [-6.294, -9.621, -7.935], [-6.293, -13.036, -7.934], [-8.812, -8.008, -7.928], [-3.775, -9.621, -7.93], [-6.296, -8.006, -7.929], [-6.297, -4.584, -7.926], [-7.553, -9.993, -7.133], [-5.035, -12.668, -7.132], [-10.07, -9.992, -7.131], [-5.035, -9.993, -7.135], [-5.036, -7.632, -7.135], [-7.555, -7.631, -7.134], [-7.552, -12.668, -7.13], [-7.554, -4.956, -7.13], [-5.037, -8.812, -6.148], [-7.552, -11.331, -6.318], [-7.553, -8.814, -6.147], [-5.034, -13.848, -6.146], [-5.035, -11.331, -6.319], [-7.555, -3.776, -6.145], [-5.036, -6.295, -6.319], [-7.555, -6.294, -6.318], [-6.293, -11.331, -5.391], [-3.778, -8.811, -5.295], [-8.812, -8.813, -5.295], [-6.296, -6.295, -5.393], [-6.294, -13.848, -5.294], [-6.295, -8.812, -5.294], [-8.811, -11.33, -5.391], [-3.777, -11.331, -5.391], [-6.294, -7.544, -4.451], [-3.777, -7.544, -4.451], [-8.812, -10.08, -4.451], [-6.294, -10.08, -4.451], [-6.295, -12.581, -4.45], [-8.812, -7.546, -4.451], [-6.294, -5.045, -4.451], [-3.777, -10.079, -4.451], [-5.035, -12.589, -3.561], [-5.035, -10.071, -3.561], [-5.035, -7.553, -3.561], [-7.553, -10.071, -3.561], [-7.553, -7.553, -3.561], [-7.553, -5.036, -3.561], [-5.035, -15.106, -3.561], [-7.553, -12.589, -3.561], [-5.035, -11.33, -2.67], [-5.035, -8.812, -2.67], [-5.035, -6.294, -2.67], [-7.553, -8.812, -2.67], [-7.553, -6.294, -2.67], [-7.553, -3.777, -2.67], [-5.035, -13.848, -2.67], [-7.553, -11.33, -2.67], [-8.812, -8.812, -1.78], [-8.812, -6.294, -1.78], [-3.777, -8.812, -1.78], [-6.294, -11.33, -1.78], [-6.294, -8.812, -1.78], [-6.294, -6.294, -1.78], [-8.812, -11.33, -1.78], [-3.777, -6.294, -1.78], [-8.812, -7.553, -0.89], [-3.777, -10.071, -0.89], [-3.777, -7.553, -0.89], [-6.294, -10.071, -0.89], [-6.294, -7.553, -0.89], [-6.294, -5.036, -0.89], [-8.812, -10.071, -0.89], [-6.294, -12.589, -0.89], [-7.553, -10.071, 0.0], [-7.553, -7.553, 0.0], [-7.553, -5.036, 0.0], [-5.035, -12.589, 0.0], [-5.035, -10.071, 0.0], [-5.035, -7.553, 0.0], [-7.553, -12.589, 0.0], [-5.035, -15.106, 0.0], [-7.553, -8.812, 0.89], [-7.553, -6.294, 0.89], [-7.553, -3.777, 0.89], [-5.035, -11.33, 0.89], [-5.035, -8.812, 0.89], [-5.035, -6.294, 0.89], [-7.553, -11.33, 0.89], [-5.035, -13.848, 0.89], [-6.294, -11.33, 1.78], [-6.294, -8.812, 1.78], [-6.294, -6.294, 1.78], [-8.812, -8.812, 1.78], [-8.812, -6.294, 1.78], [-3.777, -8.812, 1.78], [-3.777, -6.294, 1.78], [-8.812, -11.33, 1.78], [-6.294, -10.071, 2.67], [-6.294, -7.553, 2.67], [-6.294, -5.036, 2.67], [-8.812, -7.553, 2.67], [-3.777, -10.071, 2.67], [-3.777, -7.553, 2.67], [-6.294, -12.589, 2.67], [-8.812, -10.071, 2.67], [-5.035, -12.589, 3.561], [-5.035, -10.071, 3.561], [-5.035, -7.553, 3.561], [-7.553, -10.071, 3.561], [-7.553, -7.553, 3.561], [-7.553, -5.036, 3.561], [-5.035, -15.106, 3.561], [-7.553, -12.589, 3.561], [-7.554, -8.799, 4.452], [-7.553, -3.764, 4.451], [-5.036, -13.835, 4.451], [-5.036, -11.342, 4.452], [-7.554, -6.307, 4.45], [-5.036, -6.307, 4.45], [-5.036, -8.799, 4.451], [-7.552, -11.343, 4.45], [-6.295, -6.307, 5.34], [-6.295, -8.8, 5.341], [-8.813, -8.799, 5.342], [-3.778, -8.8, 5.341], [-6.294, -11.343, 5.342], [-6.295, -13.835, 5.342], [-8.811, -11.343, 5.34], [-3.776, -11.342, 5.341], [-6.295, -5.035, 6.181], [-3.778, -7.553, 6.286], [-8.813, -7.552, 6.285], [-6.296, -10.071, 6.181], [-6.295, -7.553, 6.284], [-8.813, -10.072, 6.181], [-6.294, -12.589, 6.287], [-3.779, -10.071, 6.181], [-7.553, -5.037, 7.033], [-5.038, -7.553, 7.213], [-2.519, -7.553, 7.211], [-5.037, -10.072, 7.034], [-7.553, -7.552, 7.21], [-5.04, -5.035, 7.038], [-7.554, -10.069, 7.035], [-5.035, -12.588, 7.212], [-7.554, -6.216, 8.022], [-7.554, -3.855, 8.023], [-5.038, -8.89, 8.022], [-7.554, -8.891, 8.02], [-5.036, -11.249, 8.021], [-5.035, -13.927, 8.021], [-5.04, -6.216, 8.025], [-7.553, -11.25, 8.023], [-3.777, -10.872, 8.819], [-3.779, -9.264, 8.814], [-8.811, -10.872, 8.817], [-6.298, -5.841, 8.822], [-8.811, -9.259, 8.822], [-6.292, -14.298, 8.827], [-6.296, -9.256, 8.829], [-6.294, -10.874, 8.823], [-8.812, -8.798, 10.086], [-6.296, -8.788, 10.092], [-3.774, -8.813, 10.098], [-3.766, -11.319, 10.101], [-6.303, -6.286, 10.119], [-8.818, -11.326, 10.112], [-6.292, -11.331, 10.09], [-3.784, -6.302, 10.098], [-7.315, -5.108, 12.592], [-8.606, -7.674, 13.121], [-6.171, -13.542, 13.936], [-4.962, -10.557, 13.384], [-6.258, -7.451, 13.959], [-7.703, -10.025, 14.758], [-8.254, -3.756, 14.942], [-6.07, -5.247, 15.382], [-8.751, -6.48, 16.018], [-5.182, -14.06, 16.552], [-5.3, -7.901, 16.88], [-6.464, -11.166, 17.254], [-7.971, -8.985, 17.562], [-6.81, -4.095, 18.117], [-4.458, -10.295, 18.667], [-7.28, -6.954, 18.974], [-5.38, -13.111, 19.373], [-4.628, -7.949, 19.725], [-6.933, -9.668, 20.293]]}}], "notes_on_the_results": {"notes": ["the search could add or remove atoms at the chemical potentials given, as if from a reservoir, and the interface energy includes what that gained; had the two crystals been their only source, with pure elements left over, the same cells would give −2.97 J/m², or less if those elements reacted in turn"]}, "run_times": ["structure search with the learned potential PET-MAD (203 atoms): 1,633 s on 16 vCPUs (AMD EPYC).", "r²SCAN relaxation in our DFT code (203 atoms): 415 s on 16 vCPUs (Intel Xeon).", "relaxation with the learned potential PET-MAD (406 atoms): 304 s on 60 vCPUs (Intel Xeon).", "r²SCAN relaxation in our DFT code (406 atoms): 2,243 s on 60 vCPUs (Intel Xeon).", "r²SCAN single point in our DFT code (406 atoms): 606 s on 60 vCPUs (Intel Xeon)."]}